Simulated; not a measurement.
{"formula": "Ge(TeO3)2", "space_group": "P2_1/c", "property": "point defect", "of": {"defect": "Ge on Te's site"}, "method": {"name": "DD-RSH-CAM supercell at one k-point, with the atoms held where r²SCAN left them after a search in PBEsol, and corrected for its size", "program": "VASP 6.6.1, with our DFT code for the band gap and the permittivities, and pydefect 0.10.1 for the correction", "known_error": "This sort of defect wasn't checked systematically, but donors' levels deeper than 0.1 eV were 0.4 eV from measured ones on average, and anion vacancies' 0.2 eV."}, "notes": ["Charges from 0 to −2 were calculated, in a supercell of 72 atoms whose images lie 10.5 Å apart. There, at one mean-value k-point, away from Γ, VASP relaxed eight defect structures with PBEsol, and then, with r²SCAN, the best at each charge that the defect held. A relaxation stops, often at its first step in the second functional, once it is predicted to gain under 4 meV more in the first or 8 meV in the second, and that gain is counted. One that runs out of steps may have up to 50 meV left. The size correction (after Kumagai and Oba) uses a static permittivity of 7.6 to 9.2 by axis.", "Only the nearest neighbours are listed, so longer bonds may be left out.", "In our tests on nine oxides of Zn, Cd or main-group metals, DD-RSH-CAM's gap was always wider than the measured one, by 0.7 eV on average. So this gap may be too wide, and levels may lie nearer one edge or both than is given.", "The remaining notes are on the crystal's structure and ground state.", "The gap in r²SCAN is typically 20 to 30% too narrow, by our tests."], "caution": "Some of these results are doubtful; see the notes after them.", "structure": {"cell": {"a": 5.249, "b": 7.129, "c": 8.955, "beta": 124.51}, "sites": [["Ge", "2a", 0, 0, 0], ["Te", "4e", 0.3, 0.1565, 0.7804], ["O", "4e", 0.1867, 0.0877, 0.2383], ["O", "4e", 0.2742, 0.7076, 0.588], ["O", "4e", 0.2882, 0.1477, 0.9887]], "relaxed_in": "r²SCAN", "starting_structure": "a measured one from the Crystallography Open Database"}, "values": {"host_band_gap_eV": 6.82, "stable_charges": [0, -1, -2], "further_charges_may_be_stable": true, "transition_levels": [{"charges": "0/-1", "above_valence_band_eV": 4.28, "below_conduction_band_eV": 2.54}, {"charges": "-1/-2", "above_valence_band_eV": 5.37, "below_conduction_band_eV": 1.45}]}, "ground_state": {"method": "r²SCAN", "program": "our DFT code", "energy_above_hull_meV_per_atom": 0, "magnetic_order": "none"}, "notes_on_the_results": {"notes": ["VASP then ran DD-RSH-CAM on three of the defect's structures and on the perfect cell, with the atoms held. Those are the states that were stable in r²SCAN or might become so, and the hybrid hasn't tested any other charge. The valence-band top is the perfect cell's highest level, moved by r²SCAN's step from its k-point to the true top, and the gap of 6.8 eV is DD-RSH-CAM's by our DFT code. These values leave out spin–orbit coupling, which narrows the ground state's gap by 0.09 eV. DD-RSH-CAM's share of exact exchange falls from 100% at short range to 27% at long range, which is the inverse of the crystal's electronic permittivity, and is half way between at 0.4 Å.", "As the Fermi level rises through the gap, the defect's charge goes from 0 to −1, then −2. (0/−1) lies 4.28 eV above the valence-band top and 2.54 eV below the conduction-band bottom. (−1/−2) lies 5.37 eV above the valence-band top and 1.45 eV below the conduction-band bottom. No positive state was found to be stable in the gap.", "Counting from the valence-band top, the study from r²SCAN's energies, in HSE06's gap of 5.4 eV, has (0/−1) at 3.02 eV; (−1/−2) at 3.99 eV. That puts (0/−1) 2.36 eV and (−1/−2) 1.39 eV below HSE06's conduction-band bottom.", "At a charge of −2, it has 3 O at 1.91 to 2.02 Å, where Te had 3 O at 1.89 Å. At a charge of −1, with one unpaired electron and 48% of the atoms' spin on one Ge, it has 3 O at 1.80 to 1.83 Å, where Te had 3 O at 1.89 Å, and lies 0.4 Å off the site. At a charge of 0, it has 3 O at 1.71 Å, where Te had 3 O at 1.89 Å, and lies 0.9 Å off the site.", "At a charge of −1, DD-RSH-CAM leaves a force of 1.3 eV/Å, net of any in the perfect cell, on an atom, so that state might gain up to some tenths of an eV by relaxing.", "No run was made at a positive charge, since the search stops where PBEsol shows no level of the defect's own for more holes, so such a state isn't ruled out."]}, "run_times": {"this_property": ["Our DFT code, r²SCAN DFPT permittivity and Born charges with their ground state (18 atoms, 36 k-points, further k-points of its own for the field's response): 12 s on 16 vCPUs (AMD EPYC).", "Our DFT code, RPA@r²SCAN dielectric matrix at one q-point with its ground state (18 atoms, 2 k-points, 1,152 empty bands, 150 eV screening cutoff): 29 s on 16 vCPUs (AMD EPYC).", "Our DFT code, DD-RSH-CAM single point (18 atoms, 24 k-points): 55 s on 16 vCPUs (AMD EPYC).", "Our DFT code, DD-RSH-CAM's screened stand-in single point with band energies (18 atoms, 24 k-points, bands at 4 k-points): 1.9 min on 16 vCPUs (AMD EPYC).", "Our DFT code, r²SCAN single point (18 atoms, 36 k-points): 9 s on 4 vCPUs (AMD EPYC).", "Our DFT code, HSE06 single point with band energies (18 atoms, 24 k-points, bands at 4 k-points): 73 s on 16 vCPUs (AMD EPYC).", "Our DFT code, r²SCAN single point with band energies (18 atoms, 64 k-points, bands at 4 k-points): 19 s on 4 vCPUs (AMD EPYC).", "Our DFT code, r²SCAN DFPT Γ-point phonons, permittivity and Born charges with their ground state (18 atoms, 36 k-points, further k-points of its own for the field's response): 38 s on 16 vCPUs (AMD EPYC).", "pydefect, finite-size charge corrections, 9 runs: 2 to 3 s each on 4 vCPUs, summing to 20 s.", "Its runs, timed or not, include those on the perfect crystal, and the semilocal search for the defect's structures."]}}